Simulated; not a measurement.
{"series": "Core levels after adsorption of the compounds MCp2 on bare RuAl(110)", "what_changes": "the central atom M", "about": "These values are gathered from the members' own records, and the series may have further members that aren't given here. A pair of members is compared in the methods that have both. The methods disagree on it if two put it in opposite orders, each by more than any stated margin, and it's otherwise too close to tell if one is within that margin. Signs are counted likewise. A percentage is null where the mean size is within the margin. Agreement between methods doesn't show that they're right.", "quantities": [{"quantity": "shift of the named atom's line from the free molecule's, in eV", "methods_and_checks": ["Plane-wave PAW DFT in VASP 6.6.1, as the difference of total energies with and without a core hole, corrected on a surface for the hole's periodic images. Each functional takes the same structure, which r²SCAN+rVV10 in our DFT code relaxed, mostly from a learned potential's proposal. Each element's binding energies are tied to one measured line, so the functionals' agreement on their size shows little, and it's their changes between members that test them. The runs have a frozen core, and on our test molecules r²SCAN's 2p shifts of Al, Si, P and S were on average 6 to 7% larger than all-electron PySCF's, by up to 0.6 eV, and some metals' were off by as large a share or more. A small shift whose initial- and final-state parts nearly cancel can be off by a larger one. A member with unlike atoms of an element gives the sort that its note names. Unless the quantity names an element, that atom can be of another element from one member to the next, as the one that binds comes first. Outside metals each face has its own zero, its vacuum level, so a change of binding energy between faces includes that of their potentials, and spectra wouldn't show it as it stands. Members can differ in their site and coverage, and their own records have the known errors."], "members": [{"member": "MgCp2", "note": "2p3/2 of Mg in MgCp2, bonded to 2 C, and to 2 Ru and 2 Al of the surface; counted from free MgCp2's Mg bonded to 10 C; its own record has a doubt; its sort is unchecked against measurements", "r²SCAN": -2.07, "RPBE": -2.08, "PBEsol": -1.92}, {"member": "RuCp2", "note": "3d5/2 of Ru in RuCp2, bonded to 6 C, and to 2 Ru and 2 Al of the surface; counted from free RuCp2's Ru bonded to 10 C; its own record has a doubt; its sort is unchecked against measurements", "r²SCAN": -1.32, "RPBE": -1.41, "PBEsol": -1.27}], "agreement": {"margin": 0.1, "all methods": {"on_each_member's_sign": {"agree": 2, "disagree": 0}, "on_each_pair's_order": {"agree": 1, "disagree": 0}}, "RPBE against r²SCAN": {"on_each_member's_sign": {"agree": 2, "disagree": 0}, "on_each_pair's_order": {"agree": 1, "disagree": 0}, "mean_difference": -0.05, "mean_absolute_difference_as_percent_of_the_mean_size": 2.9, "mean_absolute_difference_in_changes_between_members_as_percent_of_their_mean_size": 10.7}, "PBEsol against r²SCAN": {"on_each_member's_sign": {"agree": 2, "disagree": 0}, "on_each_pair's_order": {"agree": 1, "disagree": 0}, "mean_difference": 0.1, "mean_absolute_difference_as_percent_of_the_mean_size": 5.9, "mean_absolute_difference_in_changes_between_members_as_percent_of_their_mean_size": 13.3}}}, {"quantity": "C 1s binding energy from the Fermi level, in eV", "methods_and_checks": ["Plane-wave PAW DFT in VASP 6.6.1, as the difference of total energies with and without a core hole, corrected on a surface for the hole's periodic images. Each functional takes the same structure, which r²SCAN+rVV10 in our DFT code relaxed, mostly from a learned potential's proposal. Each element's binding energies are tied to one measured line, so the functionals' agreement on their size shows little, and it's their changes between members that test them. The runs have a frozen core, and on our test molecules r²SCAN's 2p shifts of Al, Si, P and S were on average 6 to 7% larger than all-electron PySCF's, by up to 0.6 eV, and some metals' were off by as large a share or more. A small shift whose initial- and final-state parts nearly cancel can be off by a larger one. A member with unlike atoms of an element gives the sort that its note names. Unless the quantity names an element, that atom can be of another element from one member to the next, as the one that binds comes first. Outside metals each face has its own zero, its vacuum level, so a change of binding energy between faces includes that of their potentials, and spectra wouldn't show it as it stands. Members can differ in their site and coverage, and their own records have the known errors."], "members": [{"member": "MgCp2", "note": "1s of C in MgCp2, bonded to H and 2 C, and to Ru of the surface; its own record has a doubt; its sort is unchecked against measurements", "r²SCAN": 283.93, "RPBE": 283.96, "PBEsol": 284.07}, {"member": "CoCp2", "note": "1s of C in CoCp2, bonded to H and 2 C, and to 2 Ru of the surface; its own record has a doubt; its sort is unchecked against measurements", "r²SCAN": 284.77, "RPBE": 284.78, "PBEsol": 284.9}, {"member": "NiCp2", "note": "1s of C in NiCp2, bonded to H and 2 C, and to Ru of the surface; its own record has a doubt; its sort is unchecked against measurements", "r²SCAN": 283.97, "RPBE": 284.02, "PBEsol": 284.14}, {"member": "RuCp2", "note": "1s of C in RuCp2, bonded to H and 2 C, and to Al and Ru of the surface; its own record has a doubt; its sort is unchecked against measurements", "r²SCAN": 284.4, "RPBE": 284.43, "PBEsol": 284.55}], "agreement": {"margin": 0.1, "all methods": {"on_each_member's_sign": {"agree": 4, "disagree": 0}, "on_each_pair's_order": {"agree": 5, "disagree": 0, "too_close_to_tell": 1}}, "RPBE against r²SCAN": {"on_each_member's_sign": {"agree": 4, "disagree": 0}, "on_each_pair's_order": {"agree": 5, "disagree": 0, "too_close_to_tell": 1}, "mean_difference": 0.03, "mean_absolute_difference_as_percent_of_the_mean_size": 0.0, "mean_absolute_difference_in_changes_between_members_as_percent_of_their_mean_size": 4.1}, "PBEsol against r²SCAN": {"on_each_member's_sign": {"agree": 4, "disagree": 0}, "on_each_pair's_order": {"agree": 5, "disagree": 0, "too_close_to_tell": 1}, "mean_difference": 0.147, "mean_absolute_difference_as_percent_of_the_mean_size": 0.1, "mean_absolute_difference_in_changes_between_members_as_percent_of_their_mean_size": 4.4}}}, {"quantity": "shift from the substrate's own line, of a surface atom that the species has changed, in eV", "methods_and_checks": ["Plane-wave PAW DFT in VASP 6.6.1, as the difference of total energies with and without a core hole, corrected on a surface for the hole's periodic images. Each functional takes the same structure, which r²SCAN+rVV10 in our DFT code relaxed, mostly from a learned potential's proposal. Each element's binding energies are tied to one measured line, so the functionals' agreement on their size shows little, and it's their changes between members that test them. The runs have a frozen core, and on our test molecules r²SCAN's 2p shifts of Al, Si, P and S were on average 6 to 7% larger than all-electron PySCF's, by up to 0.6 eV, and some metals' were off by as large a share or more. A small shift whose initial- and final-state parts nearly cancel can be off by a larger one. A member with unlike atoms of an element gives the sort that its note names. Unless the quantity names an element, that atom can be of another element from one member to the next, as the one that binds comes first. Outside metals each face has its own zero, its vacuum level, so a change of binding energy between faces includes that of their potentials, and spectra wouldn't show it as it stands. Members can differ in their site and coverage, and their own records have the known errors."], "members": [{"member": "MgCp2", "note": "3d5/2 of surface Ru bonded to 6 Al and 4 Ru, and to C of the species; its own record has a doubt; its sort is unchecked against measurements", "r²SCAN": -0.05, "RPBE": -0.04, "PBEsol": -0.03}, {"member": "CoCp2", "note": "3d5/2 of surface Ru bonded to H, 6 Al and 4 Ru, and to C of the species; its own record has a doubt; its sort is unchecked against measurements", "r²SCAN": 0.21, "RPBE": 0.2, "PBEsol": 0.2}, {"member": "NiCp2", "note": "3d5/2 of surface Ru bonded to 6 Al and 4 Ru, and to 2 C of the species; its own record has a doubt; its sort is unchecked against measurements", "r²SCAN": 0.33, "RPBE": 0.31, "PBEsol": 0.31}, {"member": "RuCp2", "note": "3d5/2 of surface Ru bonded to 6 Al and 4 Ru, and to 2 C of the species; its own record has a doubt; its sort is unchecked against measurements", "r²SCAN": 0.3, "RPBE": 0.28, "PBEsol": 0.27}], "agreement": {"margin": 0.1, "all methods": {"on_each_member's_sign": {"agree": 3, "disagree": 0, "too_close_to_tell": 1}, "on_each_pair's_order": {"agree": 4, "disagree": 0, "too_close_to_tell": 2}}, "RPBE against r²SCAN": {"on_each_member's_sign": {"agree": 3, "disagree": 0, "too_close_to_tell": 1}, "on_each_pair's_order": {"agree": 4, "disagree": 0, "too_close_to_tell": 2}, "mean_difference": -0.01, "mean_absolute_difference_as_percent_of_the_mean_size": 6.7, "mean_absolute_difference_in_changes_between_members_as_percent_of_their_mean_size": 8.1}, "PBEsol against r²SCAN": {"on_each_member's_sign": {"agree": 3, "disagree": 0, "too_close_to_tell": 1}, "on_each_pair's_order": {"agree": 4, "disagree": 0, "too_close_to_tell": 2}, "mean_difference": -0.01, "mean_absolute_difference_as_percent_of_the_mean_size": 9.0, "mean_absolute_difference_in_changes_between_members_as_percent_of_their_mean_size": 13.0}}}]}